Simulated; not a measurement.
{"material": "amorphous SiO₂/largely crystalline HfO₂ with an oxide layer of 50% Nb and 50% Y", "family": "dipole layers between amorphous silica and largely crystalline hafnia", "design": {"dopant": "Nb", "codopant": "Y", "share": 50}, "added_cations_1e14_per_cm2": {"Nb": 3.63, "Y": 3.63}, "method": "Learned potentials made this structure. NEP89 quenched the two films, and PET-MAD relaxed them, and then, with every mass set to 25 u, melted the middle of the stack at 5000 K, held it at 3200 K for 4.5 ps, cooled it to 1400 K in 9 ps and then to 100 K, and relaxed it. r²SCAN at 500 eV (PAW, Γ point, dipole correction) then relaxed it for up to 12 steps, towards 0.12 eV/Å. Atoms tagged 0 stayed where the potentials put them, and those tagged 2 moved as one body. The undoped stacks' and crystalline oxides' values were calculated beforehand in the DFT code, with the same PAW files. A threshold shift is the vacuum step of a blank, which is the same stack with a layer of HfO₂, less this stack's.", "check_against_measurements": "This method missed its check: for six elements, differences between mean shifts were 0.32 V off, where 0.25 was allowed and predicting no change gives 0.44. That supports a large change's direction, and not its size. The other quantities are unchecked. No measured shift was compared for Nb. Measured with Y alone, in other stacks: −0.14 V for 0.1 nm of its oxide, and −0.22 V for 0.7 nm (Zheng et al., IEEE Transactions on Electron Devices, 2022).", "limits": "There is no silicon channel, gate metal or fixed charge, and the layer was put at the interface by hand. The potentials have no explicit long-range electrostatics. PET-MAD's energies favour large dipoles more than r²SCAN's do, so it probably exaggerates differences between layers. The slab's free faces can set its gap. The melt's height is fixed by an assumed volume for each oxide, which the added thickness mostly repeats.", "note": "This is one small glass. Its step scatters from glass to glass by 0.6 to 1.2 V, depending on the layer, so only the mean of many is a prediction. A state's shares are as the DFT code divides it among the atoms, and another division would give other shares.", "zero_of_the_shifts": "The blank only adds HfO₂ to HfO₂, which should shift nothing, yet its vacuum step lies 0.26 ± 0.05 V from that of the stack with no layer, for an unknown cause. So the zero of these shifts is unsure by about that much, and those from the blank were mostly more negative than the measured ones. This layer's mean shift is negative from the blank and positive from the stack with no layer, so the calculation doesn't show which way it moves a threshold.", "threshold_shift_of_all_cells_V": {"mean": -0.158, "standard_error": 0.061, "cells": 126, "mean_from_the_stack_with_no_layer": 0.104}, "r2SCAN": {"vacuum_step_hafnia_less_silica_eV": -2.067, "slab_gap_eV": 3.4, "highest_filled_state_shares": {"O": 0.96, "Si": 0.04, "Hf": 0.0, "Nb": 0.0, "Y": 0.0}, "lowest_empty_state_shares": {"O": 0.31, "Si": 0.0, "Hf": 0.07, "Nb": 0.61, "Y": 0.0}, "threshold_shift_V": 0.226, "largest_force_left_eV_per_angstrom": 0.04, "dopants": {"Nb": {"effective_coordination_number": 4.08, "oxygen_bond_angstrom": 1.886, "share_of_its_oxygens_on_Si": 0.22, "share_of_its_oxygens_on_Hf": 0.39}, "Y": {"effective_coordination_number": 5.04, "oxygen_bond_angstrom": 2.238, "share_of_its_oxygens_on_Si": 0.36, "share_of_its_oxygens_on_Hf": 0.36}}, "Si_O_Si_bridges": 42, "oxygens_on_one_Si": 12, "O_O_bonds": 0}, "structure_from_the_learned_potentials": {"cell_angstrom": [10.5, 10.5, 30.0], "elements": "O Si O Si O O Si Si O Si O Si O O O O Si O O O O Si Si O O O Si O O O O O Si O O O O Si O O O O Si O O Si Si Si O O O Si O O Si O O O O O O Si Si O O O O O Si Si Si Si O Hf O O Hf O O O Hf Hf O O O Hf O Hf O Hf O O Hf O O O O Hf O O O O O Hf Hf O O Hf Hf O O Hf Hf O Hf O O Hf O O O O O O O O Hf O Hf O Hf O O O O O O Hf O O O Hf Hf Hf O Nb O O Nb O Y O Nb O Y O O O O O Y Nb O O O O O Y", "tags": "001110000111110001010111100110010101011101101011111100110110000000000011112222222112121111212222121111112121222222222121111222211122121211112111111111111111111111111111", "positions_angstrom": [[10.264, 2.8, 5.561], [2.263, 7.018, 7.105], [6.565, 4.737, 14.49], [7.81, 8.417, 15.982], [1.619, 8.574, 10.656], [3.798, 2.827, 8.35], [10.419, 5.594, 7.601], [8.931, 3.667, 6.07], [3.517, 6.931, 6.102], [5.999, 4.612, 16.008], [3.983, 0.612, 9.943], [3.487, 2.23, 9.818], [7.538, 4.677, 12.089], [5.847, 9.042, 10.514], [2.628, 7.058, 8.686], [5.298, 7.05, 7.926], [6.586, 6.3, 8.518], [0.28, 1.847, 17.126], [7.691, 7.498, 8.583], [8.713, 6.619, 10.783], [1.378, 5.684, 6.922], [5.23, 2.016, 11.778], [5.494, 9.454, 14.516], [9.167, 2.529, 10.057], [0.408, 0.283, 11.172], [4.754, 1.205, 6.409], [3.985, 2.627, 6.746], [5.074, 9.278, 12.948], [2.097, 2.188, 10.571], [5.816, 10.239, 8.379], [1.142, 0.468, 6.191], [5.294, 0.432, 15.187], [9.658, 3.0, 8.631], [7.072, 9.106, 14.694], [2.437, 2.69, 6.197], [1.843, 9.888, 13.448], [10.167, 6.987, 8.377], [7.272, 6.038, 11.298], [3.933, 7.529, 11.158], [5.806, 2.849, 13.037], [7.506, 3.908, 5.283], [1.915, 5.996, 11.015], [5.51, 10.493, 9.936], [3.308, 9.922, 7.501], [4.825, 5.742, 16.256], [5.055, 7.336, 6.339], [0.497, 9.598, 10.063], [9.047, 7.501, 9.448], [6.373, 5.705, 9.99], [8.368, 2.736, 13.554], [9.521, 8.951, 9.947], [5.282, 8.198, 11.758], [1.452, 8.335, 6.597], [1.031, 9.946, 8.598], [2.561, 7.292, 10.306], [4.593, 3.047, 10.723], [5.306, 8.948, 6.115], [0.033, 4.6, 12.678], [6.396, 7.091, 12.175], [5.923, 6.235, 5.473], [10.247, 4.506, 8.783], [1.723, 9.815, 7.176], [6.281, 4.722, 6.044], [6.855, 5.044, 7.534], [4.933, 3.802, 6.116], [8.547, 2.899, 7.452], [9.44, 5.187, 6.379], [0.447, 2.175, 8.046], [0.943, 2.064, 6.476], [4.836, 10.209, 7.074], [5.007, 7.351, 16.496], [7.174, 3.75, 13.373], [1.188, 7.058, 13.896], [0.456, 9.374, 19.274], [0.644, 6.381, 24.653], [0.639, 8.823, 24.715], [9.394, 2.435, 24.292], [2.39, 6.43, 22.695], [4.14, 6.38, 24.652], [2.391, 1.183, 22.711], [2.39, 7.676, 24.284], [4.157, 4.053, 19.399], [9.388, 0.23, 18.989], [9.39, 9.155, 22.902], [8.046, 9.566, 17.178], [5.893, 2.435, 24.292], [4.233, 0.04, 20.954], [5.879, 1.455, 20.54], [1.311, 2.046, 13.2], [2.448, 6.518, 20.632], [5.888, 6.434, 22.694], [4.072, 2.588, 20.797], [0.643, 5.018, 23.176], [2.391, 3.901, 22.895], [7.642, 8.823, 24.717], [0.642, 3.58, 24.711], [7.723, 7.841, 20.88], [9.391, 7.679, 24.285], [7.527, 2.558, 20.698], [6.032, 8.22, 19.197], [9.37, 8.121, 19.039], [5.672, 5.345, 19.159], [5.575, 2.687, 18.726], [9.398, 6.654, 20.539], [4.141, 10.269, 23.193], [7.658, 0.053, 21.012], [9.394, 6.431, 22.698], [0.606, 3.993, 19.431], [7.642, 10.271, 23.195], [5.893, 3.905, 22.898], [7.642, 1.138, 24.67], [2.392, 2.433, 24.293], [0.641, 10.27, 23.193], [9.395, 3.901, 22.893], [7.645, 5.017, 23.174], [0.645, 1.136, 24.669], [4.139, 8.821, 24.713], [9.326, 1.543, 20.616], [4.142, 1.135, 24.668], [2.331, 2.46, 18.76], [4.119, 5.254, 21.097], [0.645, 5.254, 21.073], [0.527, 0.012, 21.017], [5.892, 9.159, 22.905], [7.645, 3.58, 24.707], [5.892, 1.187, 22.711], [5.89, 7.677, 24.284], [3.938, 7.803, 20.455], [7.711, 9.28, 19.375], [2.322, 10.273, 19.236], [4.141, 5.017, 23.176], [2.39, 9.156, 22.902], [7.674, 5.378, 20.965], [9.392, 1.182, 22.712], [9.646, 5.373, 19.022], [7.64, 6.382, 24.648], [7.21, 4.545, 16.992], [2.41, 1.314, 20.632], [0.899, 7.764, 20.406], [0.919, 9.813, 17.182], [4.141, 3.578, 24.709], [5.675, 1.411, 16.981], [4.345, 9.355, 19.042], [5.942, 6.723, 20.59], [6.1, 0.197, 18.879], [2.04, 1.013, 17.342], [9.226, 7.84, 15.568], [2.406, 5.127, 19.083], [1.519, 5.596, 12.862], [9.671, 0.157, 15.166], [7.67, 4.136, 18.99], [2.842, 4.58, 13.678], [9.253, 0.742, 16.798], [6.642, 7.488, 16.664], [0.532, 8.832, 14.99], [2.558, 1.609, 15.744], [5.101, 3.171, 16.04], [4.022, 7.942, 17.639], [7.67, 1.708, 16.791], [3.976, 0.408, 17.58], [3.684, 2.757, 14.307], [2.03, 0.728, 12.239], [9.489, 2.853, 19.1], [3.951, 1.313, 12.576], [4.611, 8.269, 15.208], [0.743, 2.548, 20.866], [6.253, 1.03, 10.986], [9.884, 2.642, 12.042]]}, "structure_after_r2SCAN": {"cell_angstrom": [10.5, 10.5, 30.0], "elements": "O Si O Si O O Si Si O Si O Si O O O O Si O O O O Si Si O O O Si O O O O O Si O O O O Si O O O O Si O O Si Si Si O O O Si O O Si O O O O O O Si Si O O O O O Si Si Si Si O Hf O O Hf O O O Hf Hf O O O Hf O Hf O Hf O O Hf O O O O Hf O O O O O Hf Hf O O Hf Hf O O Hf Hf O Hf O O Hf O O O O O O O O Hf O Hf O Hf O O O O O O Hf O O O Hf Hf Hf O Nb O O Nb O Y O Nb O Y O O O O O Y Nb O O O O O Y", "tags": "001110000111110001010111100110010101011101101011111100110110000000000011112222222112121111212222121111112121222222222121111222211122121211112111111111111111111111111111", "positions_angstrom": [[10.264, 2.8, 5.561], [2.263, 7.018, 7.105], [7.045, 4.387, 14.582], [8.244, 8.04, 15.967], [1.584, 8.421, 10.645], [3.798, 2.827, 8.35], [10.419, 5.594, 7.601], [8.931, 3.667, 6.07], [3.517, 6.931, 6.102], [6.468, 4.188, 16.079], [3.985, 0.586, 9.994], [3.515, 2.24, 9.845], [7.649, 4.614, 12.072], [5.872, 9.018, 10.534], [2.628, 7.058, 8.686], [5.298, 7.05, 7.926], [6.586, 6.3, 8.518], [0.797, 1.383, 17.32], [7.691, 7.498, 8.583], [8.748, 6.592, 10.761], [1.378, 5.684, 6.922], [5.386, 1.968, 11.743], [5.899, 9.087, 14.558], [9.209, 2.482, 10.049], [0.597, 0.198, 11.192], [4.754, 1.205, 6.409], [3.985, 2.627, 6.746], [5.31, 9.121, 13.044], [2.149, 2.224, 10.653], [5.816, 10.239, 8.379], [1.142, 0.468, 6.191], [5.755, 0.015, 15.324], [9.658, 3.0, 8.631], [7.484, 8.73, 14.687], [2.437, 2.69, 6.197], [2.135, 9.598, 13.364], [10.167, 6.987, 8.377], [7.337, 5.954, 11.277], [3.957, 7.563, 11.186], [6.046, 2.72, 13.008], [7.506, 3.908, 5.283], [2.143, 5.826, 10.986], [5.527, 10.456, 9.93], [3.308, 9.922, 7.501], [5.283, 5.318, 16.305], [5.055, 7.336, 6.339], [0.543, 9.527, 10.061], [9.053, 7.503, 9.443], [6.408, 5.661, 9.979], [8.661, 2.515, 13.284], [9.536, 8.949, 9.964], [5.362, 8.124, 11.767], [1.452, 8.335, 6.597], [1.031, 9.946, 8.598], [2.616, 7.209, 10.308], [4.669, 3.002, 10.743], [5.306, 8.948, 6.115], [0.403, 4.329, 12.695], [6.442, 6.985, 12.157], [5.923, 6.235, 5.473], [10.247, 4.506, 8.783], [1.723, 9.815, 7.176], [6.281, 4.722, 6.044], [6.855, 5.044, 7.534], [4.933, 3.802, 6.116], [8.547, 2.899, 7.452], [9.44, 5.187, 6.379], [0.447, 2.175, 8.046], [0.943, 2.064, 6.476], [4.836, 10.209, 7.074], [5.468, 6.93, 16.493], [7.477, 3.549, 13.277], [1.623, 6.716, 13.918], [0.936, 8.837, 19.347], [1.125, 5.832, 24.74], [1.119, 8.273, 24.802], [9.874, 1.886, 24.379], [2.87, 5.881, 22.781], [4.62, 5.83, 24.738], [2.871, 0.633, 22.797], [2.87, 7.127, 24.37], [4.614, 3.509, 19.508], [9.867, -0.304, 19.077], [9.871, 8.606, 22.988], [8.513, 9.122, 17.221], [6.373, 1.885, 24.379], [4.713, -0.505, 21.041], [6.358, 0.916, 20.634], [1.622, 1.748, 13.314], [2.916, 5.972, 20.719], [6.368, 5.885, 22.781], [4.557, 2.047, 20.918], [1.124, 4.468, 23.263], [2.871, 3.351, 22.982], [8.122, 8.274, 24.804], [1.122, 3.03, 24.798], [8.199, 7.291, 20.943], [9.871, 7.129, 24.372], [7.996, 2.008, 20.812], [6.498, 7.677, 19.278], [9.844, 7.594, 19.113], [6.125, 4.811, 19.255], [6.057, 2.177, 18.844], [9.878, 6.108, 20.604], [4.621, 9.72, 23.28], [8.143, -0.506, 21.099], [9.874, 5.881, 22.785], [1.078, 3.434, 19.507], [8.123, 9.721, 23.282], [6.373, 3.356, 22.984], [8.123, 0.588, 24.756], [2.872, 1.883, 24.38], [1.121, 9.72, 23.28], [9.875, 3.351, 22.98], [8.125, 4.468, 23.261], [1.125, 0.586, 24.756], [4.62, 8.272, 24.8], [9.797, 0.995, 20.716], [4.623, 0.586, 24.755], [2.852, 1.949, 18.874], [4.586, 4.714, 21.193], [1.118, 4.699, 21.156], [1.004, -0.546, 21.098], [6.373, 8.61, 22.992], [8.125, 3.03, 24.794], [6.372, 0.637, 22.797], [6.371, 7.128, 24.37], [4.39, 7.261, 20.49], [8.176, 8.736, 19.44], [2.796, 9.743, 19.314], [4.621, 4.467, 23.263], [2.87, 8.606, 22.989], [8.148, 4.832, 21.043], [9.872, 0.632, 22.799], [10.125, 4.83, 19.1], [8.12, 5.833, 24.734], [7.654, 4.115, 17.093], [2.9, 0.778, 20.717], [1.374, 7.215, 20.462], [1.393, 9.328, 17.238], [4.621, 3.029, 24.796], [6.15, 0.989, 17.062], [4.831, 8.846, 19.116], [6.412, 6.18, 20.669], [6.581, -0.333, 18.968], [2.536, 0.496, 17.414], [9.653, 7.466, 15.522], [2.877, 4.594, 19.172], [1.906, 5.287, 12.826], [10.106, -0.19, 15.304], [8.128, 3.586, 19.065], [3.23, 4.247, 13.624], [9.726, 0.316, 16.963], [7.094, 7.095, 16.658], [0.947, 8.47, 14.977], [3.016, 1.116, 15.811], [5.564, 2.751, 16.11], [4.5, 7.53, 17.646], [8.152, 1.302, 17.0], [4.462, -0.02, 17.707], [4.019, 2.472, 14.405], [2.293, 0.507, 12.253], [9.939, 2.313, 19.22], [4.198, 1.17, 12.59], [5.061, 7.84, 15.203], [1.228, 1.998, 20.95], [6.355, 1.004, 10.875], [10.266, 2.419, 11.866]]}, "run_times": ["melt and quench of 2 cells with the learned potential PET-MAD, 64 runs (168 atoms): 2,430 to 6,181 s each on 4 vCPUs (AMD EPYC, Intel Xeon).", "r²SCAN relaxation, 128 runs (168 atoms): 105 to 1,023 s each on 16 vCPUs (AMD EPYC, Intel Xeon).", "HSE06 single point, 4 runs (168 atoms): 433 to 1,474 s each on 16 vCPUs (AMD EPYC, Intel Xeon)."]}